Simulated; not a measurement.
{"formula": "Sr3Al3N5", "space_group": "P-1", "property": "Seebeck coefficient against doping and temperature", "of": {"carriers": "electrons"}, "method": {"name": "Boltzmann equation at a constant relaxation time, on HSE06's bands with spin–orbit coupling, as our own script fitted them to its levels and r²SCAN's", "program": "The DFT code and BoltzTraP2 26.3.1", "known_error": "In our only tests with gaps over 1 eV in r²SCAN, on three oxides and TiCoSb, whose gaps reach 2.2 eV, it fell short of all 14 measured coefficients, typically by a third."}, "notes": ["BoltzTraP2 interpolated the bands from 252 k-points that symmetry leaves distinct, and misses further points near the edges by about 1 meV.", "Each mass is that of one parabolic band with as many electrons and the same conductivity or Seebeck coefficient.", "The values without an axis are for grains of all orientations side by side. In so low a symmetry the axes are the conductivity's principal ones, which are found anew at each doping and temperature.", "While one sign of carrier conducts, the coefficient depends on how the relaxation time changes with energy, and not on its length. The second set of values has scattering in proportion to the density of states, which in doped crystals missed measurements by more, nearly always falling short, and sometimes had the wrong sign.", "The highest power factor is sought among the dopings of 10¹⁷ to 10²¹ per cm³ that give the coefficient the carriers' own sign, and leave the Fermi level within 0.5 eV of the gap.", "Doping only moves the Fermi level in the static crystal's bands, which is crude at 10²¹ per cm³. Phonon drag and polarons are left out, and whether the crystal can be so doped or so heated isn't calculated.", "The remaining notes are on the crystal's structure and ground state.", "The gap in r²SCAN is typically 20 to 30% too narrow, by our tests."], "caution": "Some of these results are doubtful; see the notes after them.", "structure": {"cell": {"a": 5.729, "b": 7.249, "c": 8.57, "alpha": 108.91, "beta": 102.72, "gamma": 96.12}, "sites": [["Sr", "2i", 0.1638, 0.1556, 0.2083], ["Sr", "2i", 0.1693, 0.3582, 0.8787], ["Sr", "2i", 0.3115, 0.9229, 0.6085], ["Al", "2i", 0.2006, 0.4615, 0.5758], ["Al", "2i", 0.3891, 0.6144, 0.2912], ["Al", "2i", 0.4104, 0.8178, 0.9735], ["N", "2i", 0.1236, 0.5516, 0.387], ["N", "2i", 0.2706, 0.0194, 0.9111], ["N", "2i", 0.2815, 0.7197, 0.1213], ["N", "2i", 0.3249, 0.225, 0.5317], ["N", "2i", 0.4487, 0.6081, 0.7818]], "relaxed_in": "r²SCAN", "starting_structure": "a calculated one from the Materials Project"}, "values": {"net_doping_per_cm3": [1e+18, 1e+19, 1e+20, 1e+21], "seebeck_coefficient_microvolt_per_K": {"300 K": [-352, -167, -49, null], "600 K": [-443, -250, -93, null], "900 K": [-502, -306, -136, null]}, "seebeck_coefficient_with_scattering_by_density_of_states_microvolt_per_K": {"300 K": [-301, -125, -26, null], "600 K": [-390, -199, -50, null], "900 K": [-442, -247, -76, null]}, "seebeck_coefficient_by_axis_microvolt_per_K": {"best conducting": {"300 K": [-352, -167, -50, null], "600 K": [-445, -252, -96, null], "900 K": [-505, -310, -142, null]}, "second": {"300 K": [-352, -167, -49, null], "600 K": [-444, -251, -94, null], "900 K": [-503, -308, -137, null]}, "third": {"300 K": [-351, -166, -46, null], "600 K": [-441, -247, -88, null], "900 K": [-496, -300, -127, null]}}, "conductivity_over_relaxation_time_1e18_per_ohm_m_s": {"300 K": [0.082, 0.81, 7.2, null], "600 K": [0.078, 0.77, 6.9, null], "900 K": [0.07, 0.69, 6.1, null]}, "conductivity_over_relaxation_time_by_axis_1e18_per_ohm_m_s": {"best conducting": {"300 K": [0.09, 0.89, 8.0, null], "600 K": [0.086, 0.85, 7.7, null], "900 K": [0.079, 0.78, 6.9, null]}, "second": {"300 K": [0.085, 0.83, 7.4, null], "600 K": [0.08, 0.79, 7.1, null], "900 K": [0.073, 0.72, 6.3, null]}, "third": {"300 K": [0.072, 0.71, 6.1, null], "600 K": [0.067, 0.66, 5.7, null], "900 K": [0.06, 0.59, 5.0, null]}}, "fermi_level_above_the_conduction_band_bottom_eV": {"300 K": [-0.04, 0.04, 0.22, null], "600 K": [-0.14, -0.01, 0.2, null], "900 K": [-0.26, -0.07, 0.17, null]}, "conductivity_mass_in_electron_masses": {"300 K": [0.34, 0.35, 0.39, null], "600 K": [0.36, 0.37, 0.41, null], "900 K": [0.4, 0.41, 0.47, null]}, "seebeck_mass_in_electron_masses": {"300 K": [0.33, 0.33, 0.35, null], "600 K": [0.34, 0.34, 0.36, null], "900 K": [0.36, 0.36, 0.38, null]}, "highest_power_factor_over_relaxation_time_1e10_W_per_m_K2_s": {"300 K": 2.3, "600 K": 6.4, "900 K": 11}, "doping_at_that_power_factor_per_cm3": {"300 K": 2e+19, "600 K": 5e+19, "900 K": 9e+19}, "seebeck_coefficient_at_that_power_factor_microvolt_per_K": {"300 K": -135, "600 K": -135, "900 K": -141}, "gap_of_these_bands_eV": 3.34}, "ground_state": {"method": "r²SCAN", "program": "dft", "energy_above_hull_meV_per_atom": 0, "magnetic_order": "none"}, "notes_on_the_results": {"notes": ["The bands are r²SCAN's, corrected by a fit to HSE06's own levels at 37 k-points. Near the edges the fit misses a point that is left out of it by about 4 meV, on average.", "The bands have a gap of 3.34 eV, against a gap of 2.71 eV in r²SCAN with spin–orbit coupling.", "Within 0.3 eV of their bottom, the conduction bands have minima at Γ (one valley).", "A null Seebeck coefficient at one doping is where the Fermi level would lie over 0.5 eV beyond the gap, which wasn't calculated."]}, "run_times": {"this_property": ["r²SCAN+SOC single point with band energies, 6 runs (22 atoms, 36 k-points): from 22 s (bands at 7 k-points) to 95 s (bands at 80 k-points) on 16 vCPUs (Intel Xeon), summing to 5.4 min.", "Gaussian-process model of a hybrid's correction to the bands, 3 runs: 1 to 2 s each on 4 vCPUs (AMD EPYC), summing to 4 s.", "HSE06+SOC single point with band energies, 2 runs (22 atoms, 12 k-points, light settings): 2.3 min (bands at 12 k-points) and 3.4 min (bands at 18 k-points) on 16 vCPUs (Intel Xeon).", "BoltzTraP2, band interpolation and Boltzmann transport (22 atoms, 14 bands, 252 irreducible k-points): 5 s on 4 vCPUs (AMD EPYC).", "BoltzTraP2, band interpolation and search for valleys (22 atoms, 14 bands, 252 irreducible k-points): 3 s on 4 vCPUs (AMD EPYC).", "Together these used 3.0 vCPU-hours."]}}